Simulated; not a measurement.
{"formula": "W", "space_group": "Im-3m", "property": "a first look at the mean thermal expansion and, from orthorhombic up, each axis's", "method": {"name": "quasi-harmonic phonons in a learned potential, starting from the crystal as relaxed in r²SCAN", "program": "the learned potential PET-OMAD", "settings": {"potential": "PET-OMAD"}, "run_in": "PET-OMAD", "by_quantity": ["bulk modulus: PET-OMAD, Reuss's bound at 300 K, on a structure that the potential relaxed and DFT didn't", "Grüneisen parameter, linear thermal expansion: PET-OMAD, quasi-harmonic to first order, on a structure that the potential relaxed and DFT didn't, at 300 K", "heat capacity: PET-OMAD, quasi-harmonic to first order, at constant pressure, on a structure that the potential relaxed and DFT didn't, at 300 K", "mean linear thermal expansion: PET-OMAD, quasi-harmonic to first order, on a structure that the potential relaxed and DFT didn't"], "in_general": "The potential, not DFT, relaxes the crystal, whose phonons are calculated with it pulled and pushed. Grüneisen's relation gives the expansion, at the volume of 0 K. A potential's phonons can change erratically with strain. Which axis expands most is often wrong. The potential gives the forces and stresses. Our own scripts relax the crystal and take its compliance and force constants by finite differences, phonopy interpolates those, and the scripts sum over the modes.", "caveats": ["This first-order formula was chosen here over the full quasi-harmonic one because it matched measured expansions better, and this crystal may have been among those compared."]}, "structure": {"cell": {"a": 3.169}, "sites": [["W", "2a", 0, 0, 0]], "relaxed_in": "r²SCAN", "starting_structure": "a measured one from the Crystallography Open Database"}, "values": {"mean_linear_thermal_expansion_at_300_K_by_a_learned_potential_in_10⁻⁶/K": 5.2, "mean_linear_thermal_expansion_from_300_to_1000_K_by_a_learned_potential_in_10⁻⁶/K": 5.3, "mean_Grüneisen_parameter_at_300_K_by_a_learned_potential": 1.81, "thermal_pressure_coefficient_at_300_K_by_a_learned_potential_in_MPa/K": 4.55, "Reuss_bulk_modulus_at_300_K_by_a_learned_potential_in_GPa": "291.2 (and 296.1 at 0 K without vibrations)", "heat_capacity_at_constant_pressure_at_300_K_by_a_learned_potential_in_J/(K·mol_of_atoms)": 24.0, "thermal_expansion_along_a_at_300_K_by_a_learned_potential_in_10⁻⁶/K": 5.2, "thermal_expansion_along_b_at_300_K_by_a_learned_potential_in_10⁻⁶/K": 5.2, "thermal_expansion_along_c_at_300_K_by_a_learned_potential_in_10⁻⁶/K": 5.2}, "notes_on_the_results": {"notes": ["Thermal expansion, quasi-harmonic to first order, in the learned potential PET-OMAD, which learned PBEsol. The potential itself relaxed the crystal, to 15.71 Å³ per atom, and every value here is for that structure, which DFT didn't relax. The phonons are on a dense mesh, with the crystal pulled and pushed a little. It leaves out electrons, spins, defects, melting and other changes of phase, and any anharmonicity beyond the modes' shift with strain.", "At 300 K the mean linear coefficient is 5.2 × 10⁻⁶/K. The mean coefficient is 3.6 at 100 K, 4.9 at 200 K, 5.3 at 400 K, 5.3 at 500 K, 5.4 at 700 K, 5.4 at 1000 K and 5.4 at 1300 K, and averages 5.3 from 300 to 1000 K. The modes and the stiffness are kept as at 0 K, so a real crystal's coefficient usually rises further when hot.", "At 300 K the coefficient is the mean Grüneisen parameter, 1.81, times the heat capacity, 2.51 J/(K cm³), over three times the bulk modulus, 294.3 GPa by Reuss's bound, all at the volume that zero-point motion gives at 0 K. The first two multiply to the thermal pressure coefficient, by which the pressure rises at fixed volume: 4.55 MPa/K.", "The lowest third of the modes, at 116 cm⁻¹ on average, have a Grüneisen parameter of 1.53, and add 1.5 × 10⁻⁶/K to the mean coefficient. For the middle third (155 cm⁻¹) those are 1.76 and 1.7, and for the highest (191 cm⁻¹) 2.16 and 2.0.", "Zero-point motion changes the static crystal's volume by +0.19%, and warming to 300 K by a further +0.33%. That takes the bulk modulus from the static crystal's 296.1 GPa to 291.2. The heat capacity at 300 K is 23.8 J/(K·mol of atoms) at constant volume, and 24.0 at constant pressure."]}, "run_times": {"this_calculation": ["The learned potential PET-OMAD, relaxation (1 atom): 11 s on 4 vCPUs (AMD EPYC).", "The learned potential PET-OMAD, relaxation, and quasi-harmonic phonons in supercells (1-atom unit cell): 27 s on 4 vCPUs (AMD EPYC).", "Together these used 2.5 vCPU-minutes."]}}